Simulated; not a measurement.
{"formula": "Fr2TlAsCl6", "space_group": "Fm-3m", "property": "refractive index and optical absorption", "method": {"name": "r²SCAN with spin–orbit coupling, by independent particles, with the shift that would give HSE06's gap without the coupling, and without excitons, local fields or phonons", "program": "dft", "known_error": "In our tests it missed 15 measured gaps of compounds of Tl, Pb or Bi by 0.4 eV on average, mostly too low, and eight refractive indices were 4% too high."}, "notes": ["Each transition is smeared by 0.1 eV, which limits how well an onset is placed.", "In our tests on five halides of Tl or Pb, HSE06's gap with the coupling was 0.4 to 1.0 eV narrower than the measured one.", "The remaining notes are on the crystal's structure and ground state.", "Nearly all the compounds of Fr from which the hull is built are copies of like elements' compounds, so a missing competing phase is likelier than usual.", "Without spin–orbit coupling, the gap in r²SCAN+rVV10 of a halide of Tl or Pb is typically about 10% too narrow.", "With spin–orbit coupling a gap in r²SCAN+rVV10 is usually too narrow, so it needn't be nearer the real one than the gap without."], "caution": "Some of these results are doubtful; see the notes after them.", "values": {"refractive_index_at_long_wavelengths": 2.2, "electronic_permittivity": 4.85, "refractive_index_at_589_nm": 2.5, "abbe_number": null, "onset_of_direct_absorption_at_1_per_μm_eV": 1.57, "onset_above_band_gap_eV": 0.15, "onset_of_direct_absorption_at_10_per_μm_eV": 2.62, "direct_absorption_at_589_nm_per_μm": 3.9, "efficiency_of_an_ideal_solar_cell_0.5_μm_thick_by_direct_absorption_percent": 27.4}, "structure": {"cell": {"a": 10.913}, "sites": [["Fr", "8c", 0.25, 0.25, 0.25], ["Tl", "4a", 0, 0, 0], ["As", "4b", 0.5, 0.5, 0.5], ["Cl", "24e", 0.2716, 0, 0]], "relaxed_in": "r²SCAN+rVV10", "starting_structure": "a guess, made by putting other elements into another crystal's structure, with its cell estimated from like compounds, by learned potentials and a fit to DFT's volumes"}, "ground_state": {"method": "r²SCAN+rVV10", "program": "dft", "energy_above_hull_meV_per_atom": 20, "magnetic_order": "none"}, "notes_on_the_results": {"notes": ["Every transition is moved up by 0.35 eV, which without the coupling would make the least direct gap 1.91 eV, as in HSE06. The coupling narrows r²SCAN's least direct gap by 0.49 eV, to 1.07 eV, which the shift makes 1.42 eV. It narrows r²SCAN's band gap by 0.49 eV, and the same change turns the 1.91 eV in HSE06 into 1.42 eV.", "Up to 8 eV, the mean ε₂, smoothed by 0.1 eV, has peaks of 4.3 at 3.5 eV, 3.0 at 5.7 eV and 1.9 at 7.3 eV.", "Light of 589 nm lies above the direct gap, so the index there is the real part of a complex one, which we haven't tested and which can change fast with the wavelength. The index rises by 0.1385 from 656 to 486 nm, for an Abbe number of 10.8, which doesn't count, since the crystal absorbs at or near those wavelengths.", "Sunlight (AM1.5G) offers 32.2 mA/cm² above the band gap of 1.42 eV, of which a film 500 nm thick on a mirror, with no reflection at its front, absorbs 26.7. With only the radiative loss of a perfect absorber with that gap, a film's efficiency would be 27.4%.", "Without the coupling, by the same functional and shift, absorption would reach 1 per μm at 1.92 eV, which is 0.01 eV above its band gap of 1.91 eV; at 589 nm the absorption would be 3.4 per μm and the index 2.50; a film's efficiency would be 23.7%."]}, "run_times": {"this_property": ["r²SCAN single point, 2 runs (10 atoms): 8 s (3×3×3 k-mesh) and 12 s (5×5×5 k-mesh) on 4 vCPUs (Intel Xeon).", "r²SCAN single point with band energies, 2 runs (10 atoms, 3×3×3 k-mesh): 8 s (bands at 2 k-points) and 14 s (bands at 20 k-points) on 4 vCPUs (Intel Xeon).", "HSE06 single point with band energies (10 atoms, 3×3×3 k-mesh, bands at 1 k-point): 22 s on 16 vCPUs (Intel Xeon).", "r²SCAN+SOC single point with band energies (10 atoms, 3×3×3 k-mesh, with a search for the band edges over many further k-points): 70 s on 16 vCPUs (Intel Xeon).", "r²SCAN+SOC single point with independent-particle optics (10 atoms, 4×4×4 k-mesh, 24×24×24 k-mesh for the optics, 114 empty bands): 28 min on 32 vCPUs (Intel Xeon).", "r²SCAN single point with independent-particle optics (10 atoms, 4×4×4 k-mesh, 24×24×24 k-mesh for the optics, 57 empty bands): 4.5 min on 16 vCPUs (Intel Xeon).", "r²SCAN single point with independent-particle optics (10 atoms, 4×4×4 k-mesh, 57 empty bands, k·p interpolation between the k-points): 2.1 min on 4 vCPUs (Intel Xeon).", "Together these used 17 vCPU-hours."]}}